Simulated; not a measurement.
{"formula": "MgNi6Sn6", "space_group": "P6/mmm", "property": "electric field gradients and quadrupole couplings", "method": {"name": "r²SCAN", "program": "our DFT code", "known_error": "In our tests on 74 crystals, 83 quadrupole couplings of various elements lay typically 10% from the measured ones, and within 25% four times in five, though small ones can be far off."}, "notes": ["The gradients are for atoms at rest. Vzz is the tensor's principal value of largest size. A coupling is the size of eQVzz/h, for the isotope's tabulated quadrupole moment Q (Stone, IAEA, INDC(NDS)-0833, 2021). A site's number counts its element's sites in the structure's order.", "Spin–orbit coupling is left out, which can move the gradients at and beside Sn. In our tests it moved some heavy elements' by next to nothing, and Bi's in Bi₂Se₃ by over half.", "The gradient at Ni is less sure than the known error says. In our repeats of gradients over 0.3 × 10²¹ V/m² that passed our other checks, our DFT code's and VASP's sizes differed by over a quarter at 17 of 48 sites of Ni and 12 of 44 of Ir, against 4% of all others."], "caution": "Some of these results are doubtful; see the notes after them.", "structure": {"cell": {"a": 5.343, "c": 8.522}, "sites": [["Mg", "1a", 0, 0, 0], ["Ni", "6i", 0.5, 0, 0.2491], ["Sn", "2c", "1/3", "2/3", 0], ["Sn", "2d", "1/3", "2/3", 0.5], ["Sn", "2e", 0, 0, 0.3297]], "relaxed_in": "r²SCAN", "starting_structure": "a guess, made by putting other elements into a known structure and scaling its cell"}, "values": {"sites": {"Mg": {"Vzz_1e21_V_per_m2": -0.61, "asymmetry": 0.0, "Vzz_axis": "along c (towards a neighbouring Sn)", "isotope": "25Mg", "quadrupole_coupling_size_MHz": 2.95, "highest_NQR_line_MHz": 0.884}, "Ni": {"Vzz_1e21_V_per_m2": -2.84, "asymmetry": 0.53, "isotope": "61Ni", "quadrupole_coupling_size_MHz": 11.1, "highest_NQR_line_MHz": 5.83}, "Sn1": {"Vzz_1e21_V_per_m2": -19.6, "asymmetry": 0.0}, "Sn2": {"Vzz_1e21_V_per_m2": -17.8, "asymmetry": 0.0}, "Sn3": {"Vzz_1e21_V_per_m2": -5.86, "asymmetry": 0.0}}}, "ground_state": {"method": "r²SCAN", "program": "our DFT code", "energy_above_hull_meV_per_atom": 91, "magnetic_order": "none"}, "notes_on_the_results": {"notes": ["At Ni, Sn1, Sn2 and Sn3, a coarser mesh of k-points may change the gradient by up to a quarter, or by 0.04 × 10²¹ V/m² where it is small."]}, "run_times": {"this_property": ["Our DFT code, r²SCAN single point with electric field gradients (13 atoms, 1,152 k-points): 18 s on 16 vCPUs (Intel Xeon).", "Our DFT code, r²SCAN single point with electric field gradients (13 atoms, 486 k-points): 35 s on 4 vCPUs (Intel Xeon).", "Together these used 7.1 vCPU-minutes."]}}